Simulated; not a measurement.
{"formula": "Na6WP4", "space_group": "P6_3mc", "property": "electronic permittivity and Born charges", "method": {"name": "HSE06 perturbation theory, with the ions held, on the structure from r²SCAN", "program": "dft", "known_error": "In our tests of HSE06 on 19 crystals without moments, the electronic permittivity was typically 2% from the measured one, and at worst 35% too low."}, "notes": ["The indices and the reflectance, at normal incidence, hold well below the gap and above the vibrations, and the polarisability is by Clausius and Mossotti's relation. A single permittivity is a mean over directions, and the single index and the reflectance follow from the mean electronic permittivity. The principal indices are listed lowest first, and the birefringence is their spread.", "Tensors have x along a and y in the plane of a and b, and a Born tensor is that of the atom at its site's listed position, with a row for each direction of the field. An element's sites are numbered in the structure's order.", "The structure's stability wasn't tested in HSE06.", "The values leave out spin–orbit coupling.", "The remaining notes are on the crystal's structure and ground state.", "The gap in r²SCAN is typically 20 to 30% too narrow, by our tests."], "structure": {"cell": {"a": 9.117, "c": 7.142}, "sites": [["Na", "6c", 0.1477, 0.8523, 0], ["Na", "6c", 0.4676, 0.5324, 0.3228], ["W", "2b", "1/3", "2/3", 0.7107], ["P", "2b", "1/3", "2/3", 0.0329], ["P", "6c", 0.1946, 0.8054, 0.6083]], "relaxed_in": "r²SCAN", "starting_structure": "a calculated one from the Materials Project"}, "values": {"electronic_permittivity": 5.56, "refractive_index": 2.36, "principal_refractive_indices": [2.314, 2.314, 2.44], "birefringence": 0.126, "reflectance_below_the_gap": 0.163, "electronic_polarisability_Å3_per_formula_unit": 37.0, "electronic_permittivity_tensor": [[5.36, 0, 0], [0, 5.36, 0], [0, 0, 5.96]], "born_charges_e": [{"site": "Na1", "mean": 1.12, "tensor": [[1.04, 0.32, -0.19], [0.32, 1.41, 0.11], [-0.47, 0.27, 0.9]]}, {"site": "Na2", "mean": 1.0, "tensor": [[1.12, -0.51, -0.29], [-0.51, 0.53, 0.17], [-0.04, 0.03, 1.33]]}, {"site": "W", "mean": 1.65, "tensor": [[1.41, 0, 0], [0, 1.41, 0], [0, 0, 2.15]]}, {"site": "P1", "mean": -2.06, "tensor": [[-0.89, 0, 0], [0, -0.89, 0], [0, 0, -4.4]]}, {"site": "P2", "mean": -1.98, "tensor": [[-2.75, 0.92, -0.79], [0.92, -1.7, 0.45], [-0.8, 0.46, -1.48]]}]}, "ground_state": {"method": "r²SCAN", "program": "dft", "energy_above_hull_meV_per_atom": 0, "magnetic_order": "none"}, "run_times": {"this_property": ["HSE06 single point (22 atoms, 12 k-points): 18 s on 16 vCPUs (Intel Xeon).", "HSE06 DFPT permittivity and Born charges with their ground state (22 atoms, 12 k-points, further k-points of its own for the field's response): 99 s on 32 vCPUs (Intel Xeon).", "Together these used 58 vCPU-minutes."]}}